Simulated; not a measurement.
{"step": "Ir(MeCp)(chd)* → Ir(chd)* + (MeCp)*", "covered_by": "(MeCp)*, 3 in the cell, or 1.6 a nm²", "abbreviations": {"MeCp": "methylcyclopentadienyl, C6H7", "chd": "1,3-cyclohexadiene, C6H8"}, "face": "Ir(211)", "about": "Part of a network of reactions for the thermal atomic layer deposition of Ir on itself. The slab was cut from the crystal at rev-vdW-DF2's lattice (a = 3.859 Å), and is 8.5 Å thick, with its lowest 50% of atoms held. It has (111) terraces three atoms wide, between (100) steps. In rev-vdW-DF2's tests of this slab with Cl, CO and an adatom, a finer k-mesh than the energies' moved an energy of adsorption by up to 0.008 eV (0.4%), a wider cell (where the site was the same) by 0.009 eV (0.5%), and more held layers by 0.02 eV (1.2%), where the percentages are of those energies' mean size.", "method": "Plane-wave PAW DFT in our DFT code. rev-vdW-DF2 made the structures and vibrations, from starts that learned potentials proposed, and r²SCAN+rVV10, optB88-vdW and RPBE are single points on those structures. optB88-vdW is close kin to rev-vdW-DF2, so their agreement shows little. RPBE has no dispersion, so it binds large fragments too weakly, to the slab and to each other. A star marks what is adsorbed. Energies are electronic, with no zero-point energy unless they say so. PET-MAD ran with D3 dispersion. The slab is Ir120, with its lowest 60 atoms held, in a cell of 1.82 nm² by 27.5 Å, with a dipole correction. Its k-mesh is 2×2 shifted for structures and 2×2 shifted for energies, which are extrapolated from a Gaussian smearing of 0.2 eV. Each energy had a search for lower electronic states. rev-vdW-DF2's also tested for a magnet, and the other methods have spin only where it found one. In a bond or a structure the slab's atoms are marked (s) and the layer's (l), and z is from the slab's highest atom under the layer alone. Atoms count as bonded within 1.22 times the sum of their covalent radii plus 0.1 Å, and hollows of different stacking aren't told apart. Wavenumbers are with the slab held still, so by the reduced mass the stretch of a bond to one of its atoms is too low, by up to about half where that atom is much the lighter. The layer is held still too, so the stretch of a heavy atom's bond to one of its light atoms can be several times too low. The layer's copies are spectators, and whatever the equation names is added to them. Every structure has that same count, which stay whole on the slab but are arranged anew, and its energy is taken against the layer alone, as its own search arranged it, which needn't be the lowest way. What is added can squeeze the spectators into the rest of a small cell, which can cost more than on a wide face at this coverage. Only a metal atom that is added, bare or in a complex, may bond to spectators, and not if one of its ligands is their like. Any other bond to one counts as another species, and so as another step. Whether such a layer would form, or last at a process's temperature, isn't tested here. Each reactant and product is at its lowest found, in a cell of its own with the whole layer. But Ir(MeCp)(chd)* was sought by landing the free molecule, so a lower form may lie behind a barrier. A path may pass through such a form, and the values still count from the given one.", "the_layer_alone_in_rev-vdW-DF2": {"copies_by_their_bonds": {"C to 1 Ir (×5)": 2, "C to 1 Ir (×4)": 1}}, "search": "The learned potential PET-MAD began 32 scans, tried tops in 80 further arrangements of the spectators, and refined the lowest. DFT tried 3 of its lowest paths, and a lower one may exist. Moves between sites, of the spectators too, are taken to be faster than the step.", "known_errors": ["Against 15 barriers of small molecules on Ru, Rh, Ir and NiAl, derived from measurements (three are those of functionals that match molecular beams, one of them RPBE), the mean absolute error was 0.41 eV (46% of the mean size) in rev-vdW-DF2, 0.50 (55%) in r²SCAN+rVV10, 0.35 (39%) in optB88-vdW and 0.16 (18%) in RPBE. On average rev-vdW-DF2 put the 7 from the gas 0.56 eV (77%) too low, the 5 splittings on the surface 0.29 eV (31%) too low and the 3 recombinations 0.28 eV (22%) too high. In rev-vdW-DF2, 29 differences between them of over 0.2 eV (0.87 on average) were 58% off, and 86% had the right sign. So rev-vdW-DF2 missed our pass mark (0.2 eV and 25%, with differences under 50% off and 85% right in sign). RPBE met it. Trends between faces are barely tested. No measured case had a halogen, a precursor or a large ligand, or was on Mo or a silicide.", "In all 26 whole reactions that were checked against tabulated enthalpies (of metal halides, carbonyls and RuO₄), all four methods put the way from the gaseous precursor to the film too far uphill, by a mean 1.6 to 1.9 eV a molecule (47% to 57% of the mean size). Their spread doesn't show this error, and how it's shared among the steps is unknown.", "That check is of clean faces. Among spectators only two values were checked, water's binding among O on Ru and CO's barrier to burning among O on Rh (with 0.44 of a layer, against the measured 0.5), and the mean absolute error was 0.18 eV (20% of the mean size) in rev-vdW-DF2, 0.33 (37%) in r²SCAN+rVV10, 0.18 (21%) in optB88-vdW and 0.27 (30%) in RPBE. These are too few for a pass.", "A lower arrangement may exist. A fragment that is no step's reactant has seldom had such a start.", "Of 161 random states and tops on covered faces, a search twice as long from another seed found one lower by over 0.1 eV for 29 (18%), by 1.12 eV at most, and only a higher one for 25. It found one for 1 of the 2 that had none.", "In 14 random cases with no spin in the narrower cells, VASP's r²SCAN+rVV10 gave the saddles' heights over their two ends within 0.008 eV of this program's on average (1.0% of their mean size), and 0.04 eV at worst."], "outcome": "The top is a saddle that was converged on DFT's forces, with a negative curvature along its mode. DFT relaxations from its two sides gave the structures before and after it. Those could stop at 0.05 eV/Å, so either may be a shelf and no true minimum.", "top_above_the_reactants_eV": {"covered": {"rev-vdW-DF2": 0.51, "r²SCAN+rVV10": 0.62, "optB88-vdW": 0.31}, "clean": {"r²SCAN+rVV10": 0.87, "optB88-vdW": 0.89, "RPBE": 0.74}}, "top_above_the_free_molecule_eV": {"covered": {"rev-vdW-DF2": -2.63, "r²SCAN+rVV10": -3.21, "optB88-vdW": -2.64, "RPBE": 0.63, "range": "3.84 eV, 169% of their mean size (0.58 eV without RPBE)", "signs": "differ, but only by RPBE's"}, "clean": {"r²SCAN+rVV10": -4.71, "optB88-vdW": -3.88, "RPBE": -1.21}}, "rise_of_the_top_from_the_clean_face_eV": {"r²SCAN+rVV10": 1.51, "optB88-vdW": 1.23, "RPBE": 1.84, "signs": "agree"}, "entrance": "PET-MAD pressed the molecule through the layer onto the slab and lifted it off in several ways, and DFT relaxed only the highest point of the lowest one or two, with the height of its centre held and springs that keep its bonds from stretching far, which can raise it. A point whose layer then moved by over 0.8 Å is passed over, so the easiest way in may be lower. It lay 4.9 Å from the slab, and at -0.20 eV against the free molecule in rev-vdW-DF2. So no clear barrier over the gas was seen, but the potential may hide one further in.", "rates": {"about": "By transition-state theory, at kT/h over the highest in free energy of the top and the two sides, with no tunnelling, diffusion or count of equivalent paths. Where two fragments meet, a constant is per site, and is to be multiplied by both coverages. The adsorbate's atoms vibrate harmonically on a rigid slab, with imaginary modes and those under 50 cm⁻¹ raised to that, which understates the entropy of what is loosely bound. They leave out the layer's own vibrations and the entropy of its arrangements. The products apart have no energy here, so no rise to them is counted.", "°C": [200, 300, 400], "forward": {"rev-vdW-DF2_zero_point_change_to_the_top_eV": 0.01, "rev-vdW-DF2_prefactor_over_the_top_at_300_°C_per_s": "4.3e+13", "log10_rate_constant_per_s": {"rev-vdW-DF2": [8.0, 9.0, 9.7], "r²SCAN+rVV10": [6.8, 8.1, 8.9], "optB88-vdW": [10.2, 10.8, 11.3], "RPBE": [13.0, 13.1, 13.1], "range": [6.2, 5.0, 4.2], "range_without_RPBE": [3.4, 2.7, 2.4]}}, "from_the_gas": {"about": "Of an ideal gas that is trapped at every collision, and then either leaves or takes this step, on 15 sites a nm². It assumes a free way to where the path begins, which may be a ready hole in the layer, so the real chance may be orders of magnitude lower.", "collisions_per_site_and_s_at_10_Pa": [4300.0, 3900.0, 3600.0], "log10_chance_per_collision_if_the_way_in_is_free": {"rev-vdW-DF2": [0.0, 0.0, 0.0], "r²SCAN+rVV10": [0.0, 0.0, 0.0], "optB88-vdW": [0.0, 0.0, 0.0], "RPBE": [-19.8, -17.6, -16.0], "range": [19.8, 17.6, 16.0], "range_without_RPBE": [0.0, 0.0, 0.0]}}}, "in_rev-vdW-DF2": {"apart": {"Ir(MeCp)(chd)*": "Ir to 5 Ir; C to 1 Ir (×7)"}, "along_the_path": {"before": {"eV_against_the_top_on_the_structures_mesh": -0.08, "parting_Ir1–C13_Å": 2.21, "bonded": "Ir to 4 Ir; C to 1 Ir (×4)"}, "top": {"eV_against_the_top_on_the_structures_mesh": 0.0, "parting_Ir1–C13_Å": 2.46, "bonded": "Ir to 5 Ir; C to 1 Ir (×5)"}, "after": {"eV_against_the_top_on_the_structures_mesh": -0.26, "parting_Ir1–C13_Å": 3.0, "bonded": "Ir to 5 Ir; C to 1 Ir (×5)"}}, "at_the_top": {"bonds_to_the_slab_Å": {"Ir1–Ir(s)": [2.69, 2.75, 2.81, 2.84, 3.0], "C6–Ir(s)": [2.11], "C7–Ir(s)": [2.25], "C9–Ir(s)": [2.21], "C11–Ir(s)": [2.11], "C13–Ir(s)": [2.49]}, "own_bonds_Å": {"C2–C6": 1.51, "C6–C7": 1.49, "C7–C9": 1.44, "C9–C11": 1.5, "Ir1–C13": 2.46, "C6–C13": 1.47, "C11–C13": 1.49, "Ir1–C15": 2.19, "Ir1–C17": 2.15, "C15–C17": 1.44, "Ir1–C19": 2.23, "C17–C19": 1.42, "C19–C21": 1.52, "C21–C24": 1.55, "Ir1–C27": 2.21, "C15–C27": 1.43, "C24–C27": 1.52}, "bader_charge_e": -0.08, "bader_charges_e": {"Ir1": 0.26, "C2": 0.02, "C6": -0.07, "C7": -0.1, "C9": -0.09, "C11": -0.09, "C13": -0.1, "C15": -0.12, "C17": -0.1, "C19": -0.07, "C21": 0.04, "C24": 0.05, "C27": -0.08}, "work_function_eV": {"the_layer_alone": 4.12, "with_it": 3.77}, "wavenumbers_cm-1": "83i 57 67 93 106 109 128 149 185 202 216 250 256 308 330 333 346 391 419 444 541 550 559 589 601 659 729 774 778 787 799 820 828 845 869 886 892 902 911 923 955 972 985 999 1007 1012 1031 1055 1088 1107 1130 1144 1210 1212 1228 1238 1258 1280 1299 1307 1339 1352 1369 1390 1417 1419 1421 1452 1460 2881 2912 2926 2936 2950 2965 2990 2997 3019 3022 3029 3071 3077 3098 3202", "to_the_nearest_spectators_Å": ["H8–H(l) 1.83", "H12–H(l) 1.95", "H28–H(l) 2.27"]}}, "notes": ["Where a top lies below the reactants or the products, the barrier is only the rise to the higher of those.", "In RPBE the reactant lies above the free molecule at this structure, so barriers and rates from that state mean little there."], "doubts": ["Some of these results are doubtful; see the notes after them."], "notes_on_the_results": {"doubts": ["Ir(MeCp)(chd)* has a ring that lies on the surface, and holds its Ir by only one carbon, so it's well on the way to splitting.", "Ir(MeCp)(chd)* on the clean face has a ring that lies on the slab, and holds its Ir by only one carbon, so it's well on the way to splitting.", "In rev-vdW-DF2 1 of 4 starts of Ir(MeCp)(chd)* on the clean face didn't stay as they were. The lowest of those became Ir(chd)* + (MeCp)*, 0.50 eV above the given state, which may be short-lived."]}, "run_times": ["a search for a fragment's layers with the learned potential PET-MAD (224 atoms): 5,634 s on 16 vCPUs (AMD EPYC).", "anneals by molecular dynamics, and relaxations with a learned potential, and not DFT (159 atoms): 67 s on one shared H100.", "relaxations with a learned potential, and not DFT (159 atoms): 1 s on one shared H100.", "rev-vdW-DF2 relaxation of a slab in our DFT code, 4 runs (159 atoms): 487 to 920 s each on 16 vCPUs (AMD EPYC).", "rev-vdW-DF2 single point on a slab in our DFT code, with a search for lower electronic states, 3 runs (159 to 187 atoms): 248 to 685 s each on 16 vCPUs (AMD EPYC, Intel Xeon).", "a search for a fragment's poses with the learned potential PET-MAD (148 atoms): 3,500 s on 16 vCPUs (Intel Xeon).", "a search for a step's saddles with the learned potential PET-MAD, 2 runs (148 to 187 atoms): 1,996 to 4,648 s each on 16 vCPUs (AMD EPYC, Intel Xeon).", "a search for a fragment's poses among spectators with the learned potential PET-MAD (187 atoms): 2,254 s on 16 vCPUs (AMD EPYC).", "rev-vdW-DF2 search for a saddle and its ends in our DFT code, with the learned potential PET-MAD choosing the steps (187 atoms): 9,351 s on 16 vCPUs (Intel Xeon).", "r²SCAN+rVV10 single point on a slab in our DFT code, with a search for lower electronic states, 2 runs (159 to 187 atoms): 299 to 450 s each on 16 vCPUs (AMD EPYC).", "optB88-vdW single point on a slab in our DFT code, with a search for lower electronic states, 2 runs (159 to 187 atoms): 112 to 200 s each on 16 vCPUs (AMD EPYC).", "RPBE single point on a slab in our DFT code, with a search for lower electronic states, 2 runs (159 to 187 atoms): 79 to 91 s each on 16 vCPUs (AMD EPYC).", "rev-vdW-DF2 force constants of an adsorbate by finite differences in our DFT code, 5 runs (187 atoms): 1,323 to 2,839 s each on 16 vCPUs (AMD EPYC, Intel Xeon)."]}